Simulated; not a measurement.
{"formula": "SrLaMgTaO6", "space_group": "Pc", "property": "band gap", "method": {"name": "HSE06, without phonons or spin–orbit coupling, but for the values that name the coupling", "program": "dft"}, "notes": ["The change that spin–orbit coupling makes to the gap is from HSE06 made self-consistent with it."], "structure": {"cell": {"a": 5.629, "b": 5.666, "c": 9.751, "beta": 125.24}, "sites": [["Sr", "2a", 0, 0.2248, 0], ["La", "2a", 0.4856, 0.2854, 0.4982], ["Mg", "2a", 0.2448, 0.248, 0.7501], ["Ta", "2a", 0.7448, 0.247, 0.2497], ["O", "2a", 0.0004, 0.4804, 0.7882], ["O", "2a", 0.068, 0.0427, 0.2914], ["O", "2a", 0.4407, 0.4652, 0.2169], ["O", "2a", 0.5013, 0.0345, 0.7092], ["O", "2a", 0.5651, 0.2691, 0.0067], ["O", "2a", 0.9074, 0.2355, 0.4943]], "relaxed_in": "r²SCAN", "starting_structure": "a calculated one from the Materials Project"}, "values": {"band_gap_eV": 5.83, "gap_type": "direct", "valence_top_at": "Γ", "conduction_bottom_at": "Γ", "least_direct_gap_eV": 5.83, "band_gap_with_spin_orbit_eV": 5.77, "least_direct_gap_with_spin_orbit_eV": 5.77}, "ground_state": {"method": "r²SCAN", "program": "dft", "energy_above_hull_meV_per_atom": 0, "band_gap_eV": 4.64, "band_gap_with_spin_orbit_eV": 4.6, "magnetic_order": "none"}, "notes_on_the_results": {"on_the_method": {"known_error": "In our tests on 35 oxides of early transition metals to which it gave over 4 eV, HSE06's gap was always wider than the measured one, mostly an edge of absorption, by 1.0 eV on average."}}, "run_times": {"this_property": ["HSE06 single point with band energies (20 atoms, 24 k-points, bands at 6 k-points): 35 s on 16 vCPUs (AMD EPYC).", "HSE06 single point (20 atoms, 18 k-points): 12 s on 16 vCPUs (AMD EPYC).", "HSE06+SOC single point (20 atoms, 18 k-points): 1.7 min on 16 vCPUs (AMD EPYC).", "Together these used 40 vCPU-minutes."]}}